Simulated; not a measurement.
{"formula": "BiGe4Te5", "space_group": "Immm", "property": "surface energy and work function", "of": {"face": "(0 0 1)", "terminations": ["Ge, with Te at 0.15 Å, Te at 2.06 Å, Ge at 2.19 Å and Ge at 4.25 Å beneath it as cut", "BiTe, with Ge at 2.28 Å beneath it as cut"]}, "method": {"name": "r²SCAN+rVV10 on a slab", "program": "dft", "known_error": "In our r²SCAN tests, work functions were 0.2 eV too low on average and up to 0.7 (37 faces of 16 crystals), and five elements' mean surface energies within 21% of measurement; compounds' are untested."}, "notes": ["The surface stress is rough: in our test on one face of a metal, it went from 0.8 to 1.9 N/m with the mesh and the thickness.", "The cut breaks 8.0 Bi–Te (3.20 Å) and 8.0 Ge–Te (3.09 Å) bonds per nm², for the two new faces together.", "The slab's two sides differ, so its energy and stress are their means, and any pair of numbers is in the order of the terminations.", "The slab is bare and stoichiometric. A learned potential (PET-OMat) chose its cut and starting positions, from which r²SCAN+rVV10 relaxed it, with its middle held. A reconstruction may have been missed, and no other thickness was tried.", "The values leave out spin–orbit coupling."], "caution": "Some of these results are doubtful; see the notes after them.", "structure": {"cell": {"a": 4.155, "b": 6.024, "c": 22.008}, "sites": [["Bi", "2a", 0, 0, 0], ["Ge", "4i", 0, 0, 0.2031], ["Ge", "4i", 0, 0, 0.3963], ["Te", "2d", 0.5, 0, 0.5], ["Te", "4j", 0.5, 0, 0.1104], ["Te", "4j", 0.5, 0, 0.3028]], "relaxed_in": "r²SCAN+rVV10", "starting_structure": "a calculated one from the Alexandria database", "slab": {"atoms": 10, "thickness_A": 11.0, "surface_cell": {"a": 4.16, "b": 6.02, "gamma": 90.0}}}, "values": {"mean_surface_energy_J_per_m2": 0.4, "work_function_eV": [4.45, 4.29], "mean_tensile_surface_stress_averaged_over_directions_N_per_m": 0.9, "outer_atoms_move_out_from_slab_middle_A": [{"Ge": -0.12}, {"Bi": -0.06, "Te": -0.19}]}, "ground_state": {"method": "r²SCAN+rVV10", "program": "dft", "energy_above_hull_meV_per_atom": 121, "magnetic_order": "none"}, "notes_on_the_results": {"notes": ["Relaxed in a learned potential, the crystal itself gains a little by distorting, which may have lowered this surface energy by up to 0.02 J/m².", "The atoms of so soft a crystal can stay where the learned potential left them, with forces under the limit, so the outer atoms' moves are unsure.", "Another cut of this face gives 0.48 J/m².", "The remaining notes are on the crystal's structure and ground state.", "Spin–orbit coupling takes the ground state's density of states at the Fermi level from 0.37 to 0.21 per eV per atom."]}, "run_times": {"this_property": ["The learned potential PET-OMat, first guess at the structure, which DFT may not use (10 atoms): 9 s on 4 vCPUs (AMD EPYC).", "The learned potential PET-OMat, screening and relaxations of candidate slabs, 3 runs (at most 112 atoms): from 51 s (1 face) to 3.7 min (14 faces) on 16 vCPUs, summing to 5.8 min.", "r²SCAN+rVV10 relaxation in a fixed cell (60 atoms, 18 k-points, cell with vacuum, 6 steps): 8 s on one H100 GPU.", "r²SCAN+rVV10 relaxation in a fixed cell, 3 runs (cell with vacuum): from 21 s (10 atoms, 54 k-points, 6 steps) to 2.2 min (60 atoms, 18 k-points, 8 steps) on 16 vCPUs, summing to 3.1 min.", "r²SCAN+rVV10 single point, 7 runs: from 25 s (10 atoms, 117 k-points, cell with vacuum) to 4.2 min (60 atoms, 26 k-points, cell with vacuum) on 16 vCPUs, summing to 9.4 min.", "r²SCAN+rVV10 single point (20 atoms, 468 k-points): 4.4 min on 4 vCPUs (Intel Xeon 6975P-C).", "Together these used 5.2 vCPU-hours and 8 s of an H100.", "These runs were for 4 cuts of its faces together."]}}